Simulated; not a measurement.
{"formula": "C2H6N4S2", "space_group": "C2/c", "property": "band gap", "method": {"name": "HSE06, without phonons or spin–orbit coupling, but for the values that name the coupling", "program": "dft", "known_error": "In our tests on crystals of molecules or rare-gas atoms, HSE06's gap was 2 to 4.6 eV narrower than our G₀W₀'s and 3.8 narrower than one measured band gap, though 0.3 above one edge of absorption."}, "notes": ["HSE06's band edges were sought on its k-mesh, at points where the ground state's bands lie at or near their edges, and where its own levels pointed to a narrower gap. So a place that symmetry doesn't fix is usually taken from those bands, and is only rough.", "Coordinates of k are in the reciprocal axes of the conventional cell."], "caution": "The crystal's structure or ground state is in some doubt; see the notes after the results.", "structure": {"cell": {"a": 20.8, "b": 4.442, "c": 13.78, "beta": 108.79}, "sites": [["C", "8f", 0.1084, 0.1554, 0.0005], ["C", "8f", 0.1429, 0.205, 0.2423], ["H", "8f", 0.0439, 0.2993, 0.1615], ["H", "8f", 0.0571, 0.1239, 0.5696], ["H", "8f", 0.0793, 0.4943, 0.7731], ["H", "8f", 0.1708, 0.4453, 0.9603], ["H", "8f", 0.2032, 0.3073, 0.0847], ["H", "8f", 0.1937, 0.1192, 0.689], ["N", "8f", 0.0861, 0.3647, 0.2189], ["N", "8f", 0.1029, -0.0255, 0.077], ["N", "8f", 0.1489, -0.005, 0.1745], ["N", "8f", 0.1643, 0.3169, 0.0178], ["S", "8f", 0.0444, 0.1606, 0.887], ["S", "8f", 0.2083, 0.2515, 0.3526]], "relaxed_in": "r²SCAN+rVV10", "starting_structure": "a measured one from the Crystallography Open Database"}, "values": {"band_gap_eV": 4.69, "gap_type": "indirect", "valence_top_at": "Γ", "conduction_bottom_at": "near k = (0, 0.35, 0)", "least_direct_gap_eV": 4.83, "least_direct_gap_at": "Γ", "band_gap_with_spin_orbit_eV": 4.68}, "ground_state": {"method": "r²SCAN+rVV10", "program": "dft", "energy_above_hull_meV_per_atom": 111, "band_gap_eV": 3.86, "magnetic_order": "none"}, "notes_on_the_results": {"notes": ["The gap with spin–orbit coupling is HSE06's, less the 0.01 eV that the coupling takes from the gap in r²SCAN on this structure.", "The remaining notes are on the crystal's structure and ground state.", "Its volume ends 6% smaller than in the measured structure from which it began. The calculation leaves out thermal and zero-point expansion.", "Learned potentials relaxed some other structures of this formula and put them higher, and DFT didn't calculate them, so one may still be lower."]}, "run_times": {"this_property": ["HSE06 single point with band energies (56 atoms, 10 k-points, bands at 6 k-points): 39 s on 16 vCPUs (AMD EPYC).", "r²SCAN single point (56 atoms, 25 k-points): 13 s on 4 vCPUs (AMD EPYC).", "r²SCAN single point (56 atoms, 60 k-points): 7 s on 16 vCPUs (Intel Xeon 6975P-C).", "r²SCAN single point with band energies (56 atoms, 25 k-points, bands at 63 k-points): 23 s on 16 vCPUs (AMD EPYC).", "r²SCAN single point with band energies (56 atoms, 25 k-points, bands at 22 k-points): 3 s on one H100 GPU.", "r²SCAN single point with band energies (56 atoms, 25 k-points, bands at 15 k-points): 41 s on 4 vCPUs (Intel Xeon Platinum 8488C).", "r²SCAN+SOC single point with band energies (56 atoms, 25 k-points, with a search for the band edges over many further k-points): 20 s on 16 vCPUs (AMD EPYC).", "Together these used 27 vCPU-minutes and 3 s of an H100.", "Of these, the runs added for a study of the band edges with spin–orbit coupling (methods run: r²SCAN, r²SCAN+SOC) used 17 vCPU-minutes and 3 s of an H100.", "A calculation may also rest on runs that weren't added for it."]}}